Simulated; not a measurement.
{"formula": "Sc2InAl", "space_group": "I4/mmm", "property": "electric field gradients and quadrupole couplings", "method": {"name": "r²SCAN", "program": "dft", "known_error": "In our tests on 74 crystals, none a known magnet or with a U, 83 quadrupole couplings lay typically 10% from the measured ones, but small ones can be far off, and in four salts with nearly degenerate d orbitals Fe's Mössbauer splittings were mostly 1.6 to 3 times too large."}, "notes": ["The gradients are for atoms at rest. Vzz is the tensor's principal value of largest size. A coupling is the size of eQVzz/h, for the isotope's tabulated quadrupole moment Q (Stone, IAEA, INDC(NDS)-0833, 2021).", "Spin–orbit coupling is left out, which can move the gradients at and beside In. In our tests it moved some heavy elements' by next to nothing, and Bi's in Bi₂Se₃ by over half.", "The gradients are those of the magnetic state, whose order, uneven filling of the orbitals or slight distortion can give a site a gradient or an asymmetry that the structure's symmetry forbids. Where it makes a site's atoms differ, the largest is given. An NQR line leaves out the hyperfine field of that order, which would split it.", "The remaining notes are on the crystal's structure and ground state.", "r²SCAN can give a metal moments that are too large, or that the real one lacks, and can choose the wrong order."], "caution": "Some of these results are doubtful; see the notes after them.", "values": {"sites": {"Sc": {"Vzz_1e21_V_per_m2": 0.76, "asymmetry": 0.0, "isotope": "45Sc", "quadrupole_coupling_size_MHz": 4.02, "highest_NQR_line_MHz": 0.861}, "In": {"Vzz_1e21_V_per_m2": -11.3, "asymmetry": 0.0, "isotope": "115In", "quadrupole_coupling_size_MHz": 210, "highest_NQR_line_MHz": 35.0}, "Al": {"Vzz_1e21_V_per_m2": -2.78, "asymmetry": 0.0, "Vzz_axis": "along c", "isotope": "27Al", "quadrupole_coupling_size_MHz": 9.84, "highest_NQR_line_MHz": 2.95}}}, "structure": {"cell": {"a": 4.406, "c": 8.566}, "sites": [["Sc", "4d", 0, 0.5, 0.25], ["In", "2a", 0, 0, 0], ["Al", "2b", 0, 0, 0.5]], "relaxed_in": "r²SCAN", "starting_structure": "a calculated one from the Alexandria database"}, "ground_state": {"method": "r²SCAN", "program": "dft", "energy_above_hull_meV_per_atom": 17, "magnetic_order": "antiferromagnetic"}, "notes_on_the_results": {"notes": ["By Löwdin's projections, Al's p orbital along the axis of Vzz holds 1.02 electrons, and the two across it 0.74 each on average. These counts move charge from anions to cations, so they compare only between sites with like neighbours, and to about 0.03 electron. In our tests such counts followed large changes of a gradient, but not always those of about 10%.", "At Sc and In, a coarser mesh of k-points may change the gradient by up to a quarter, or by 0.04 × 10²¹ V/m² where it is small.", "The remaining notes are on the crystal's structure and ground state.", "Another structure of this formula, one from Alexandria in space group P4/mmm, lies 8 meV per atom below the crystal."]}, "run_times": {"this_property": ["r²SCAN single point with electric field gradients, 2 runs (8 atoms, spin-polarised): 18 s (1,152 k-points) and 32 s (2,366 k-points) on 16 vCPUs (Intel Xeon).", "r²SCAN single point (8 atoms, 1,600 k-points, spin-polarised): 23 s on 16 vCPUs (Intel Xeon).", "Together these used 19 vCPU-minutes."]}}